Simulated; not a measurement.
{"material": "amorphous Zr₆₀Ir₃₄Ti₆", "family": "amorphous metals", "design": {"base": "Zr", "second": "Ir", "second_percent": 34, "third": "Ti", "third_percent": 6, "fourth": null, "fourth_percent": 0}, "nominal_atomic_percent": {"Ir": 34.0, "Ti": 6.0, "Zr": 60.0}, "method": "One cell of this glass, which learned potentials quenched from the melt and DFT then relaxed. One cell's values scatter about the glass's. So fast a quench leaves more disorder than a real glass has, and the composition may really crystallise or unmix. VASP then calculated the cells in r²SCAN at one k-point, without spin. A cell counts as relaxed if no force is over 0.15 eV/Å. For the moduli, our DFT code relaxed the atoms of this cell further, to a tolerance of 0.01 eV/Å, in r²SCAN at one k-point, at VASP's volume and with spin treated as in VASP. Atoms moved by up to 0.35 Å, so the moduli are of a slightly different structure from the other values'. Our DFT code then relaxed the atoms again under each of six strains, at ±1%. A cell gives no moduli if an atom then moves by over 0.15 Å. One k-point is coarse for a metal, so a finer mesh could move the moduli either way. The moduli are Voigt's averages, an upper bound. Neighbours are counted within the mean of their solid-angle shells, and their means are over the atoms. The mean bond length averages each kind of bond's median. The formation energy is from the elements' crystals and molecules, whose runs had their own cutoff and k-meshes, with no correction.", "check_against_measurements": {"summary": "Against measurements on amorphous metals, this method's mean error, and its root-mean-square error in a change, were: density 3% high and 9% (31 cases); Young's modulus 9% low and 17% (58 cases, and 2 with no value). Over amorphous materials of all sorts, they were 1% high and 2% for 50 bond lengths, and 1% high and 13% for 53 coordination numbers. No formation energy or thermal conductivity was compared. Magnetisations were compared almost only for alloys rich in Fe, Co and Ni. The spins start parallel, so a dilute alloy can keep a moment here and really be no ferromagnet, as Co₄₅Y₅₅ did, with 0.12 T. Moduli for which DFT relaxed the atoms under strain, as here, weren't compared with measurements. In those that were, a learned potential proposed how the atoms shift, which relaxes them less fully, and so gives stiffer values. So this record's method is probably further below measured moduli, on average, than that comparison shows.", "properties": {"density": {"bar": "missed, with an error in a change of 9%, against a bar of 5.5% and 80% for predicting no change", "least_change_taken_as_resolved": "10%"}, "Young's modulus": {"bar": "unchecked", "least_change_taken_as_resolved": "22%"}}}, "atoms_in_the_cell": {"Ir": 34, "Ti": 6, "Zr": 60}, "density_g_per_cm3": 10.25, "youngs_modulus_gpa": 69.923, "mean_coordination": 12.2, "mean_bond_length_angstrom": 3.049, "formation_energy_ev_per_atom": -0.621, "bulk_modulus_gpa": 129.955, "shear_modulus_gpa": 24.79, "failures": [], "structure_from_the_learned_potential": {"cubic_cell_side_angstrom": 12.593, "positions_angstrom": {"Ir": [[1.99, 2.816, 4.007], [6.886, 5.728, 10.4], [7.639, 1.201, 1.334], [2.669, 3.737, 9.245], [11.637, 0.581, 2.025], [6.01, 5.099, 4.986], [2.563, 0.814, 5.807], [12.132, 6.506, 11.157], [11.807, 3.236, 5.154], [11.401, 10.866, 0.091], [5.348, 9.111, 3.684], [5.409, 0.483, 12.06], [5.501, 9.98, 11.878], [7.804, 10.663, 8.443], [6.832, 4.395, 0.92], [5.989, 1.754, 9.519], [4.321, 7.356, 7.767], [2.452, 6.938, 11.573], [10.262, 4.325, 3.112], [2.629, 12.561, 10.05], [10.491, 11.418, 4.205], [3.749, 11.309, 7.639], [11.718, 9.926, 7.976], [11.31, 0.167, 9.104], [2.51, 2.966, 0.879], [6.562, 0.65, 4.024], [9.609, 6.291, 7.377], [3.208, 10.602, 2.36], [8.637, 1.755, 6.438], [2.139, 6.526, 5.924], [10.346, 7.069, 4.684], [12.341, 7.99, 2.549], [6.562, 7.138, 0.167], [1.703, 10.92, 4.848]], "Ti": [[4.662, 7.337, 5.29], [0.32, 8.393, 9.6], [3.61, 2.106, 11.23], [4.187, 4.903, 6.861], [9.999, 8.989, 3.143], [5.175, 4.211, 9.43]], "Zr": [[0.68, 1.127, 12.533], [0.654, 8.684, 0.039], [12.199, 7.102, 6.96], [2.104, 6.271, 8.859], [1.213, 4.296, 11.555], [5.607, 6.28, 2.531], [0.064, 5.756, 4.149], [1.914, 5.881, 1.437], [11.469, 5.847, 1.044], [10.333, 0.541, 11.686], [0.404, 11.244, 10.596], [4.028, 8.41, 0.808], [2.945, 9.614, 9.954], [7.57, 7.518, 4.776], [10.824, 3.202, 10.792], [8.952, 5.592, 11.933], [5.702, 11.743, 1.954], [8.726, 6.346, 2.3], [7.31, 3.43, 3.374], [4.817, 7.456, 10.362], [4.352, 11.39, 4.86], [9.727, 2.818, 1.098], [4.573, 2.258, 4.846], [7.366, 2.642, 11.568], [2.365, 9.074, 6.91], [5.047, 2.332, 1.466], [1.05, 11.889, 7.504], [7.484, 8.713, 10.553], [3.244, 5.055, 3.972], [4.465, 5.069, 12.292], [7.726, 11.631, 11.895], [10.084, 11.928, 6.767], [0.807, 1.882, 9.446], [5.484, 11.586, 9.653], [3.174, 11.54, 12.481], [9.31, 11.696, 1.829], [3.852, 1.587, 7.975], [0.01, 3.043, 2.321], [9.317, 8.947, 6.873], [6.529, 0.126, 6.703], [9.739, 1.494, 3.992], [8.452, 0.834, 9.089], [6.885, 6.468, 7.752], [10.037, 7.321, 9.658], [6.545, 3.241, 6.996], [7.683, 10.792, 4.53], [1.484, 3.531, 6.565], [8.658, 4.188, 8.947], [5.807, 9.535, 7.072], [7.268, 9.11, 1.724], [12.123, 9.584, 5.255], [9.313, 4.574, 5.547], [10.997, 2.289, 7.481], [9.927, 8.601, 0.067], [11.957, 4.873, 8.883], [2.516, 0.602, 2.658], [9.989, 10.495, 9.997], [2.24, 8.304, 3.65], [0.346, 10.787, 2.395], [0.077, 0.732, 4.739]]}}, "structure_relaxed_by_dft": {"cubic_cell_side_angstrom": 12.582, "positions_angstrom": {"Ir": [[1.992, 2.826, 4.056], [6.876, 5.643, 10.478], [7.66, 1.194, 1.359], [2.668, 3.721, 9.237], [11.618, 0.59, 2.034], [6.008, 5.135, 5.009], [2.635, 0.716, 5.731], [12.154, 6.471, 11.11], [11.8, 3.302, 5.156], [11.42, 10.896, 0.061], [5.286, 9.038, 3.533], [5.432, 0.499, 12.076], [5.439, 9.987, 11.795], [7.817, 10.666, 8.476], [6.852, 4.434, 0.907], [5.993, 1.831, 9.453], [4.329, 7.328, 7.786], [2.492, 6.88, 11.542], [10.212, 4.324, 3.11], [2.575, 12.555, 10.042], [10.571, 11.414, 4.259], [3.732, 11.289, 7.707], [11.764, 9.899, 7.994], [11.332, 0.137, 9.005], [2.517, 2.943, 0.886], [6.8, 0.764, 4.068], [9.542, 6.244, 7.397], [3.13, 10.528, 2.306], [8.578, 1.751, 6.43], [2.19, 6.557, 5.83], [10.392, 7.092, 4.751], [12.11, 8.022, 2.455], [6.662, 7.187, 0.188], [1.71, 10.866, 4.797]], "Ti": [[4.657, 7.404, 5.261], [0.302, 8.336, 9.548], [3.605, 2.05, 11.197], [4.16, 4.904, 6.73], [9.87, 9.062, 3.3], [5.147, 4.243, 9.44]], "Zr": [[0.667, 1.161, 12.526], [0.695, 8.672, 0.012], [12.187, 6.935, 6.922], [2.148, 6.282, 8.826], [1.293, 4.291, 11.499], [5.651, 6.379, 2.501], [0.099, 5.777, 4.055], [1.819, 5.902, 1.398], [11.47, 5.831, 0.994], [10.36, 0.552, 11.618], [0.407, 11.197, 10.537], [4.063, 8.403, 0.795], [2.994, 9.623, 9.956], [7.547, 7.439, 4.859], [10.911, 3.254, 10.844], [8.965, 5.599, 11.986], [5.655, 11.849, 2.023], [8.814, 6.46, 2.325], [7.312, 3.52, 3.362], [4.859, 7.425, 10.386], [4.326, 11.192, 4.899], [9.725, 2.817, 1.054], [4.625, 2.177, 4.805], [7.293, 2.636, 11.596], [2.332, 9.05, 6.913], [5.017, 2.304, 1.492], [1.032, 11.889, 7.429], [7.481, 8.738, 10.591], [3.333, 5.006, 3.757], [4.447, 5.055, 12.368], [7.743, 11.62, 11.935], [10.005, 11.886, 6.815], [0.799, 1.895, 9.385], [5.499, 11.664, 9.652], [3.201, 11.55, 12.469], [9.297, 11.66, 1.861], [3.83, 1.578, 7.926], [0.036, 3.07, 2.317], [9.342, 8.891, 6.891], [6.428, 0.074, 6.692], [9.657, 1.474, 3.955], [8.415, 0.817, 9.062], [6.833, 6.39, 7.761], [10.03, 7.246, 9.685], [6.497, 3.197, 6.984], [7.63, 10.781, 4.568], [1.436, 3.608, 6.561], [8.597, 4.134, 9.006], [5.821, 9.522, 7.164], [7.263, 9.223, 1.734], [12.125, 9.506, 5.301], [9.319, 4.551, 5.543], [10.947, 2.321, 7.437], [9.902, 8.674, 0.144], [11.992, 4.848, 8.903], [2.507, 0.551, 2.753], [9.965, 10.499, 10.005], [2.157, 8.282, 3.597], [0.234, 10.738, 2.419], [0.031, 0.791, 4.686]]}}, "run_times": ["tight r²SCAN relaxation in our DFT code, 6 runs (100 atoms): 97 to 253 s each on 16 vCPUs (AMD EPYC, Intel Xeon).", "r²SCAN relaxations in our DFT code at a strain of each sign, 14 runs (100 atoms): 121 to 327 s each on 16 vCPUs (AMD EPYC, Intel Xeon)."]}